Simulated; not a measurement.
{"formula": "ZrO2", "space_group": "Pnma", "property": "large polarons", "method": {"name": "r²SCAN, by Fröhlich's model and Feynman's solution of it, from the band masses, the Born charges and the vibrations at Γ", "program": "dft", "known_error": "In our tests on six simple semiconductors and halides, the electrons' coupling lay within 20% of the value that follows from measurements in five (listed by Devreese, arXiv:cond-mat/0004497) and was half of it in CuCl (whose measured phonon we took from memory), and holes, edges of d or f bands and compounds of Pb, Bi or Po weren't tested."}, "notes": ["Masses are in electron masses, at the polar phonons' energy from each band edge, and α is the Fröhlich coupling. The model leaves out short-range forces, which can trap a carrier whatever its α.", "Here k is in the reciprocal vectors of the cell that is given.", "The remaining notes are on the crystal's structure and ground state.", "The gap in r²SCAN is typically 20 to 30% too narrow, by our tests."], "caution": "Some of these results are doubtful; see the notes after them.", "structure": {"cell": {"a": 10.593, "b": 3.491, "c": 3.836}, "sites": [["Zr", "4c", 0.134, 0.25, 0.086], ["O", "4c", 0.2173, 0.25, 0.595], ["O", "4c", 0.4604, 0.25, 0.7077]], "relaxed_in": "r²SCAN", "starting_structure": "a calculated one from the Open Quantum Materials Database"}, "values": {"electron_frohlich_coupling": 2.14, "electron_polaron_binding_meV": 178, "electron_polaron_mass_m_e": 1.7, "hole_frohlich_coupling": 2.85, "hole_polaron_binding_meV": 243, "hole_polaron_mass_m_e": 4.0, "mean_longitudinal_polar_phonon_meV": 81}, "ground_state": {"method": "r²SCAN", "program": "dft", "energy_above_hull_meV_per_atom": 21, "magnetic_order": "none"}, "notes_on_the_results": {"notes": ["ε∞ is 4.75 and ε₀ is 17.9, and 1/ε∞ − 1/ε₀, as a mean over directions, is 0.153. The longitudinal polar modes that screen most lie between 75 and 91 meV.", "Electrons, at Γ: the conductivity mass is 1.1, and α uses ⟨√m⟩² = 1.1. Summed over the polar modes, α is 2.14, and with a mean phonon of 81 meV the length √(ħ/2mω) is 6.4 Å. The polaron is bound by 178 meV, and its mass is 1.7. Another valley at a point near k = (0, 0.43, 0), 0.12 eV further from the gap, is left out.", "Holes, at Γ: the conductivity mass is 1.7, and α uses ⟨√m⟩² = 2.1. Summed over the polar modes, α is 2.85, and with a mean phonon of 82 meV the length √(ħ/2mω) is 4.7 Å. The polaron is bound by 243 meV, and its mass is 4.0. With the band's anisotropy, the coupling is taken to add to the polaron's mass as α = 3.71 would in a round band. By direction and band, the masses run from about 1.0 to 11 or more, so one mass stands for them only roughly. So heavy a carrier, with so short a length, may really be a small polaron, which this model doesn't describe.", "The remaining notes are on the crystal's structure and ground state.", "The crystal lies 21 meV per atom above another structure of this formula, a measured one (COD 2300296) in space group P2_1/c."]}, "run_times": {"this_property": ["r²SCAN DFPT Γ-point phonons, permittivity and Born charges with their ground state (12 atoms, 72 k-points, further k-points of its own for the field's response): 27 s on 16 vCPUs (Intel Xeon).", "r²SCAN single point with band energies, 4 runs (12 atoms, 72 k-points): from 9 s (bands at 7 k-points) to 16 s (bands at 56 k-points) on 4 vCPUs (Intel Xeon), summing to 45 s.", "Together these used 10 vCPU-minutes."]}}